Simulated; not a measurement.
{"formula": "CdZnTe2", "space_group": "Cm", "property": "point defect", "of": {"defect": "Te vacancy", "site": ["Te", "2a", 0.4383, 0, 0.7911]}, "method": {"name": "DD-RSH-CAM supercell at one k-point, with the atoms held where r²SCAN+rVV10 left them after a search in PBEsol, and corrected for its size", "program": "VASP 6.6.1, with our DFT code for the band gap and the permittivities, and pydefect 0.10.1 for the correction", "known_error": "Seven anion vacancies' levels were 0.2 eV from measured ones on average."}, "notes": ["Charges from +2 to −2 were calculated, in a supercell of 48 atoms whose images lie 11.8 Å apart. There, at one mean-value k-point, away from Γ, VASP relaxed 16 defect structures with PBEsol, and then, with r²SCAN+rVV10, the best at each charge that the defect held. A relaxation stops, often at its first step in the second functional, once it is predicted to gain under 4 meV more in the first or 8 meV in the second, and that gain is counted. One that runs out of steps may have up to 50 meV left. The size correction (after Kumagai and Oba) uses a static permittivity of 10.5 to 10.6 by axis. Of three sites it is on the one that is lowest at a charge of +2, by 0.04 and 0.05 eV in PBEsol. Its other charges were started only there, and on another site its levels may differ. Of the four sites that Te has, only three were calculated.", "Only the nearest neighbours are listed, so longer bonds may be left out.", "The remaining notes are on the crystal's structure and ground state.", "The gap in r²SCAN+rVV10 is typically 20 to 30% too narrow, by our tests.", "With spin–orbit coupling a gap in r²SCAN+rVV10 is usually too narrow, so it needn't be nearer the real one than the gap without."], "caution": "Some of these results are doubtful; see the notes after them.", "structure": {"cell": {"a": 14.74, "b": 4.433, "c": 7.747, "beta": 99.74}, "sites": [["Cd", "2a", 0, 0, 0], ["Cd", "2a", 0.2449, 0, 0.7371], ["Zn", "2a", 0.4938, 0, 0.4858], ["Zn", "2a", 0.7488, 0, 0.2468], ["Te", "2a", 0.1938, 0, 0.0712], ["Te", "2a", 0.4383, 0, 0.7911], ["Te", "2a", 0.6753, 0, 0.5347], ["Te", "2a", 0.9306, 0, 0.3174]], "relaxed_in": "r²SCAN+rVV10", "starting_structure": "a calculated one from the Alexandria database"}, "values": {"host_band_gap_eV": 2.26, "stable_charges": [2, 0, -2], "transition_levels": [{"charges": "+2/0", "above_valence_band_eV": 0.79, "below_conduction_band_eV": 1.47}, {"charges": "0/-2", "above_valence_band_eV": 1.87, "below_conduction_band_eV": 0.39}]}, "ground_state": {"method": "r²SCAN+rVV10", "program": "our DFT code", "energy_above_hull_meV_per_atom": 8, "magnetic_order": "none"}, "notes_on_the_results": {"notes": ["VASP then ran DD-RSH-CAM on five of the defect's structures and on the perfect cell, with the atoms held. Those are the states that were stable in r²SCAN or might become so, and the hybrid hasn't tested any other charge. The valence-band top is the perfect cell's highest level, moved by r²SCAN's step from its k-point to the true top, and the gap of 2.3 eV is DD-RSH-CAM's by our DFT code. These values leave out spin–orbit coupling, which narrows the ground state's gap by 0.25 eV. DD-RSH-CAM's share of exact exchange falls from 100% at short range to 13% at long range, which is the inverse of the crystal's electronic permittivity, and is half way between at 0.4 Å.", "As the Fermi level rises through the gap, the defect's charge goes from +2 to 0, then −2. (+2/0) lies 0.79 eV above the valence-band top and 1.47 eV below the conduction-band bottom. It takes more than one electron at once (negative U), and there the charge +1 lies 0.39 eV higher. (0/−2) lies 1.87 eV above the valence-band top and 0.39 eV below the conduction-band bottom. It takes more than one electron at once (negative U), and there the charge −1 lies 0.13 eV higher.", "Counting from the valence-band top, the study from r²SCAN+rVV10's energies, in HSE06's gap of 1.8 eV, has (+2/0) at 0.50 eV; (0/−2) at 1.50 eV. That puts (+2/0) 1.33 eV and (0/−2) 0.33 eV below HSE06's conduction-band bottom.", "At a charge of +2, its nearest Zn (at first 2.63 Å away) moves about 0.6 Å outwards, and its 3 nearest Cd (at first 2.81 Å away) move about 0.6 Å outwards. At a charge of 0, its nearest Zn (at first 2.63 Å away) moves about 0.5 Å outwards, and its 3 nearest Cd (at first 2.81 Å away) move by up to 0.4 Å outwards and 0.8 Å inwards. At a charge of −2, one Cd atom nearby moves 1.3 Å towards the site, and then has 1 Zn at 2.62 Å and 2 Te at 3.06 Å, while 2 other Cd atoms move 0.8 Å towards the site.", "Another form of this crystal is 4 meV per atom lower, so this one may be unstable to a distortion that this supercell can't hold."]}, "run_times": {"this_property": ["Our DFT code, r²SCAN DFPT permittivity and Born charges with their ground state (8 atoms, 96 k-points, 432-point k-mesh for the density and further k-points of its own for the field's response): 2.3 min on 16 vCPUs (AMD EPYC).", "Our DFT code, RPA@r²SCAN dielectric matrix at one q-point with its ground state (8 atoms, 3 k-points, 1,041 empty bands, 150 eV screening cutoff): 33 s on 16 vCPUs (AMD EPYC).", "Our DFT code, DD-RSH-CAM single point (8 atoms, 72 k-points): 3.9 min on 16 vCPUs (AMD EPYC).", "Our DFT code, r²SCAN single point, 2 runs (8 atoms): 8 s (36 k-points) and 20 s (160 k-points) on 4 vCPUs (AMD EPYC).", "Our DFT code, r²SCAN single point with band energies, 3 runs (8 atoms): from 9 s (36 k-points, bands at 11 k-points) to 29 s (36 k-points, bands at 100 k-points) on 4 vCPUs (AMD EPYC), summing to 56 s.", "Our DFT code, HSE06 single point (8 atoms, 72 k-points): 2.2 min on 16 vCPUs (AMD EPYC).", "Our DFT code, r²SCAN DFPT Γ-point phonons, permittivity and Born charges with their ground state (8 atoms, 96 k-points, 432-point k-mesh for the density and further k-points of its own for the field's response): 3.7 min on 16 vCPUs (AMD EPYC).", "pydefect, finite-size charge corrections, 20 runs: 2 to 3 s each on 4 vCPUs, summing to 50 s.", "Its runs, timed or not, include those on the perfect crystal, and the semilocal search for the defect's structures."]}}